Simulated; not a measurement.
{"material": "amorphous Si₀.₈Al₀.₂O₁.₉ on Si", "family": "amorphous insulators on silicon, germanium and other cubic channels", "design": {"channel": "Si", "host": "Si", "guest": "Al", "share": 0.2, "nitrogen": 0}, "what": "band alignment of amorphous Si₀.₈Al₀.₂O₁.₉ and Si(001), as the mean of 10 stacks", "method": "A stack is periodic, with two abrupt interfaces on Si(001), and has no native oxide, interlayer, hydrogen or fixed charge. The insulator has just enough extra anions to take the electrons of the faces' cut bonds. The insulator was melted and quenched between the faces by the learned potential PET-MAD, with every mass set to 25 u, under restraints that keep the channel whole, its back bonds free of anions, the anions apart and the film unpolarised. Then r²SCAN relaxed it for up to about eight steps at one k-point, with the channel's inner planes held, and lined up the two sides by the potentials at their atoms. The insulator's edges are medians over 6 cells of the glass alone, which PET-MAD quenched and r²SCAN relaxed. They are from PBE0 with 1/ε∞ of exact exchange, in one snapshot of PET-MAD's zero-point and 300 K vibrations. The channel's edges are HSE06's at r²SCAN's lattice, with the valence edge raised as spin–orbit coupling raises r²SCAN's. The code is our DFT code, but for the channel's lattice and spin–orbit shift and the glass's ε∞, which are VASP's. The optical permittivity is from r²SCAN in VASP.", "check_against_measurements": {"summary": "This method failed its check, against internal photoemission from one group on 12 channels and photoemission from seven groups on silicon. Between channels, a change in the insulator's conduction edge over the channel's valence edge was 0.68 eV off (root mean square), where 0.5 was allowed and predicting no change gives 0.70. A change of insulator was 0.69 eV off for electrons, against 0.64, and 0.87 for holes, against 0.92. Without silica, both were about twice as far off as predicting no change. Against internal photoemission, the conduction edges of insulators other than silica lay 0.5 eV too low on silicon, on average, and 0.5 eV too high on germanium. Barriers for holes were 0.7 eV too high on average, and Al₂O₃'s and HfO₂'s on silicon 0.9 to 2.3 eV too high. Nine of the alloy channels weren't compared, SiGe among them. The channel's gap, which the barrier for electrons subtracts, is unchecked, as are the density, the permittivity and the bonds.", "properties": {}}, "caveats": ["The potential feels no long-range field, and it sets where the ions near the interface end up, and so the interface's dipole. Melting eight pairs again in r²SCAN moved their mean barriers by up to 0.7 eV, and the standard errors leave that out.", "A stack has a gap if r²SCAN gives it over 0.3 eV at its one k-point. The others are averaged in, and the mean is unsound if they are the majority.", "By our own rule, a cell is partly crystallised if its cations' strongest Bragg peak is over half a perfect crystal's. Glassy ones have 0.15 to 0.4 of it, and some lie between.", "The hybrid's gaps of these glasses can miss those of real films by about 2 eV either way. Silica's is 9.9 eV against a measured 8.9 (Afanas'ev and Stesmans, 2000)."], "against_photoemission": "This very pair wasn't compared. In the check's SiO₂ on Si, the insulator's conduction edge over the channel's valence edge is 0.11 eV below the median of 3 series of measurements (whose values span 0.2 eV), and the barrier for holes is 1.13 eV above the median of 5 series of measurements (whose values span 0.5 eV). This design may miss by another amount.", "percent_of_stacks_with_a_gap": 80.0, "channel_gap_ev": 1.117, "values": {"electron_barrier_ev": 2.781, "hole_barrier_ev": 5.078, "insulator_gap_ev": 8.976, "density_g_cm3": 2.261, "optical_permittivity": 2.173}, "standard_errors_of_sampling": {"electron_barrier_ev": 0.28, "hole_barrier_ev": 0.274, "insulator_gap_ev": 0.118, "density_g_cm3": 0.059, "optical_permittivity": 0.037}, "standard_deviation_between_stacks_ev": 0.852, "with_the_glass_edges_from": {"r2scan": {"electron_barrier_ev": 1.727, "hole_barrier_ev": 2.547}, "hse06": {"electron_barrier_ev": 1.972, "hole_barrier_ev": 3.426}, "dielectric_dependent_pbe0_at_rest": {"electron_barrier_ev": 2.989, "hole_barrier_ev": 5.293}}, "partly_crystallised_but_counted_with_the_rest": {"stacks": "0 of 10", "cells_of_the_glass": "0 of 6"}, "definitions": "The barrier for holes is the channel's valence edge less the insulator's, and that for electrons is the insulator's conduction edge less the channel's. By our own rule, the glass's valence edge passes over one filled level for every 20 anions, which in oxides usually puts it 0.2 to 0.7 eV under the highest, and with nitrogen can put it further. Its conduction edge passes over up to as many empty levels that are spread over fewer than ten atoms.", "run_times": ["r²SCAN and HSE06 on the channel's crystal in our DFT code (8 atoms): 26 s on 16 vCPUs (Intel Xeon).", "melt, quench and vibrations of the glass with PET-MAD, 6 runs (116 atoms): 2,184 to 2,346 s each on 4 vCPUs (AMD EPYC).", "r²SCAN relaxation of the glass in our DFT code, 6 runs (116 atoms): 107 to 225 s each on 16 vCPUs (AMD EPYC, Intel Xeon).", "levels of the glass in our DFT code, once with HSE06 and twice with dielectric-dependent PBE0, 6 runs (116 atoms): 189 to 423 s each on 16 vCPUs (AMD EPYC).", "melt and quench of the insulator on the channel with PET-MAD, 10 runs (220 atoms): 942 to 1,181 s each on 16 vCPUs (AMD EPYC).", "r²SCAN relaxation of the stack in our DFT code, 10 runs (220 atoms): 77 to 316 s each on 16 vCPUs (AMD EPYC, Intel Xeon)."]}